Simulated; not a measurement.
{"formula": "K3MoF6", "space_group": "Fm-3m", "property": "magnetic ordering temperature, exchange couplings and magnons", "method": {"name": "r²SCAN+U (U = 2.7 eV on Mo) fit to collinear orders' energies, with a classical Monte Carlo", "program": "The DFT code and UppASD 6.0.2", "known_error": "On oxides and fluorides with a U it was mostly too low, and came within a quarter of the measured ordering temperature for 7 of 9 in our first test but only 1 of 11 in a second, where it gave 0.1 to 2 times the measured one, and it was far too high for a ferromagnetic iodide."}, "notes": ["These values belong to the calculated collinear order, which may well not be the real one, and another order would have others.", "The couplings are from the energies of collinear orders, with the relaxed crystal held. 10 runs were made, in cells of up to 40 atoms. The k-meshes have 12 to 36 points.", "The model leaves out anisotropy, which can hold a collinear order against a small gain.", "The Curie–Weiss temperature is much rougher than an ordering temperature, and can have the wrong sign where couplings compete.", "A coupling's neighbours are the number of such pairs that an atom of its first site has, on average.", "With the same couplings, quantum spins S would have mean-field and Curie–Weiss temperatures (S + 1)/S times as large as these classical ones.", "With a U the couplings and magnons may still be too strong. Classical spins order too low, which can hide that in the temperature.", "The remaining notes are on the crystal's structure and ground state.", "A real form can lie above another if it is made at high pressure or temperature. DFT can also misrank two forms, as r²SCAN puts rutile above anatase, and hcp Co above bcc.", "The gap in r²SCAN+U may be too narrow, but a U on Mo or W can also open a gap in a crystal that is really a metal.", "r²SCAN+U can choose the wrong magnetic order, or give one to a crystal that really has none."], "caution": "Some of these results are doubtful; see the notes after them.", "values": {"curie_temperature_K": null, "mean_field_temperature_K": null, "curie_weiss_temperature_K": -0.91, "model_keeps_the_order": false, "magnon_bandwidth_meV": null, "mean_spins_with_what_they_induce_μB": {"Mo": 3.0}, "chief_couplings": [{"pair": "Mo–Mo", "distance_Å": 6.38, "neighbours": 12, "J_meV": -0.02}, {"pair": "Mo–Mo", "distance_Å": 9.02, "neighbours": 6, "J_meV": 0.0}]}, "structure": {"cell": {"a": 9.019}, "sites": [["K", "4a", 0, 0, 0], ["K", "8c", 0.25, 0.25, 0.25], ["Mo", "4b", 0.5, 0.5, 0.5], ["F", "24e", 0.2724, 0, 0]], "relaxed_in": "r²SCAN+U (U = 2.7 eV on Mo)", "starting_structure": "a calculated one from the Materials Project"}, "ground_state": {"method": "r²SCAN+U", "program": "dft", "energy_above_hull_meV_per_atom": 55, "magnetic_order": "ferromagnetic", "kind_of_order_is_decided_in_this_method": false}, "notes_on_the_results": {"notes": ["They are fitted to E = −Σ J e·e over pairs of unit vectors, so a positive J favours parallel spins. There are 2 couplings, out to 9.0 Å, which take in those of longer bonds. The fit misses the energies by 0.00 meV per spin, where those energies span 0.15 meV per spin. One of the orders lies 0.15 meV per spin below the calculated order.", "All of one atom's couplings add up to: Mo −0.24 meV.", "Cooled in UppASD, the model ends in another collinear order, 0.15 meV per spin below this order. In that state the Mo–Mo pairs at 6.38 Å that are parallel in this order have a mean cosine of −0.33, and the Mo–Mo pairs at 9.02 Å that are parallel in this order have a mean cosine of +0.33.", "In a classical Monte Carlo (UppASD) the cooled state orders at 0.10 K, against 0.26 K in mean field. Since that state isn't the collinear order that was calculated, neither of its temperatures is given as a value.", "The remaining notes are on the crystal's structure and ground state.", "The crystal lies 55 meV per atom above another structure of this formula, one from our own calculations in space group P2_1/c.", "The magnetic order is undecided, since the lowest states are too close to rank with confidence.", "The gap depends on the order: in r²SCAN+U and on the same k-points, another state, with opposed spins and no net moment, has a gap that is 0.08 eV wider."]}, "run_times": {"this_property": ["r²SCAN+U single point, 6 runs (spin-polarised): from 14 s (20 atoms, 36 k-points) to 34 s (40 atoms, 16 k-points) on 4 vCPUs (AMD EPYC), summing to 2.1 min.", "r²SCAN+U single point, 4 runs (40 atoms, 12 k-points, spin-polarised): 10 to 13 s each on 16 vCPUs (AMD EPYC), summing to 46 s.", "UppASD, classical Heisenberg Monte Carlo temperature scan with the model's ground state (1 spin and 9 couplings per cell, supercells of some thousands of spins): 34 s on 16 vCPUs (AMD EPYC).", "Together these used 30 vCPU-minutes."]}}